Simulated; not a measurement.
{"formula": "Zn2GaF8", "space_group": "P-1", "property": "band gap", "method": {"name": "HSE06, without phonons or spin–orbit coupling", "program": "dft", "known_error": "We have no test on such magnets, and in our tests on 44 magnetic insulators of 3d metals HSE06 missed the measured gap by 0.7 eV on average."}, "notes": ["The least direct gap is taken within one spin.", "HSE06's band edges were sought on its k-mesh, at points where the ground state's bands lie at or near their edges, and where its own levels pointed to a narrower gap. So a place that symmetry doesn't fix is usually taken from those bands, and is only rough.", "Coordinates of k are in the reciprocal axes of the conventional cell.", "The remaining notes are on the crystal's structure and ground state.", "Without a U, r²SCAN+rVV10 can turn an insulating oxide or halide with moments into a metal.", "r²SCAN+rVV10 can give a metal moments that are too large, or that the real one lacks, and can choose the wrong order."], "caution": "The crystal's structure or ground state is in some doubt; see the notes after the results.", "structure": {"cell": {"a": 2.99, "b": 4.735, "c": 9.574, "alpha": 99.72, "beta": 90.89, "gamma": 106.35}, "sites": [["Zn", "2i", 0.2761, 0.5217, 0.3532], ["Ga", "1a", 0, 0, 0], ["F", "2i", 0.1162, 0.2489, 0.1769], ["F", "2i", 0.101, 0.2395, 0.6825], ["F", "2i", 0.3578, 0.7062, 0.5679], ["F", "2i", 0.405, 0.7826, 0.0579]], "relaxed_in": "r²SCAN+rVV10", "starting_structure": "a calculated one from the Alexandria database"}, "values": {"band_gap_eV": 0.35, "gap_type": "indirect", "valence_top_at": "zone-boundary point k = (0, 0.5, −0.5)", "conduction_bottom_at": "near k = (0.29, 0.22, −0.01)", "least_direct_gap_eV": 0.5, "least_direct_gap_at": "zone-boundary point k = (0, 0.5, −0.5)", "sizes_of_the_largest_moments_within_atomic_spheres_μB": {"F": 0.16, "Zn": 0.15}}, "ground_state": {"method": "r²SCAN+rVV10", "program": "dft", "energy_above_hull_meV_per_atom": 113, "band_gap_eV": 0.0, "magnetic_order": "ferromagnetic", "kind_of_order_is_decided_in_this_method": false}, "notes_on_the_results": {"notes": ["Both edges belong to the minority spin.", "The remaining notes are on the crystal's structure and ground state.", "The crystal's relaxation moved far from the starting structure.", "The magnetic order is undecided, since the lowest states are too close to rank with confidence.", "The ground state's Fermi level lies about 0.3 eV below a gap of about 5.5 eV, with 1 hole between them for every 11 atoms."]}, "run_times": {"this_property": ["HSE06 single point with band energies, 2 runs (11 atoms, 144 k-points, spin-polarised): 51 s (bands at 7 k-points) and 62 s (bands at 10 k-points) on 16 vCPUs (AMD EPYC)."]}}